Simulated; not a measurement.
{"formula": "Ba4Cu3SnO9", "space_group": "Pm-3n", "property": "effective masses", "method": {"name": "r²SCAN without spin–orbit coupling or phonons, as the bare bands' conductivity masses, averaged over each edge's carriers at 300 K", "program": "The DFT code and BoltzTraP2 26.3.1", "known_error": "We have no test on magnets, whose masses depend strongly on the functional."}, "notes": ["The distance to the next band is the least at one k-point, among the states within 0.1 eV of the edge.", "The masses are averaged over magnetic domains.", "The moments are held in their order, which a real crystal may have lost at 300 K. Another order, even of nearly the same energy, can halve or double a heavy mass.", "Coordinates of k are in the reciprocal axes of the conventional cell.", "The remaining notes are on the crystal's structure and ground state.", "r²SCAN can choose the wrong magnetic order, or give one to a crystal that really has none."], "caution": "Some of these results are doubtful; see the notes after them.", "values": {"electron_mass_mₑ": 0.72, "electron_density_of_states_mass_mₑ": 0.71, "effective_density_of_conduction_states_at_300_K_per_cm3": 1.5e+19, "conduction_bottom_at": "Γ", "distance_to_the_next_conduction_band_of_its_spin_eV": 1.24, "hole_mass_mₑ": 1.1, "hole_density_of_states_mass_mₑ": 2.5, "effective_density_of_valence_states_at_300_K_per_cm3": 1e+20, "valence_top_at": "near k = (0.5, 0.31, 0)", "distance_to_the_next_valence_band_of_its_spin_eV": 0.0}, "structure": {"cell": {"a": 7.978}, "sites": [["Ba", "8e", 0.25, 0.25, 0.25], ["Cu", "6b", 0, 0.5, 0.5], ["Sn", "2a", 0, 0, 0], ["O", "6c", 0.25, 0, 0.5], ["O", "12f", 0.2598, 0, 0]], "relaxed_in": "r²SCAN", "starting_structure": "a calculated one from the Materials Project"}, "ground_state": {"method": "r²SCAN", "program": "dft", "energy_above_hull_meV_per_atom": 35, "magnetic_order": "antiferromagnetic"}, "notes_on_the_results": {"notes": ["The valence band comes within 0.02 eV of its top at a point near k = (0.5, 0.3, 0) too.", "The gap of these bands, 0.35 eV, is well under HSE06's, 2.32, but HSE06 can overstate the gaps of such compounds, so either may be the nearer.", "The remaining notes are on the crystal's structure and ground state.", "Without a U, the gap in r²SCAN of a compound with moments on an open d shell can be several times too narrow."]}, "run_times": {"this_property": ["r²SCAN single point with band energies, 9 runs (34 atoms, 5×5×5 k-mesh, spin-polarised): from 35 s (bands at 1 k-point) to 2.7 min (bands at 180 k-points) on 16 vCPUs (AMD EPYC), summing to 18 min.", "BoltzTraP2, band interpolation and Boltzmann transport (34 atoms, 8 bands, 684 irreducible k-points): 11 s on 4 vCPUs (AMD EPYC).", "Together these used 4.8 vCPU-hours."]}}